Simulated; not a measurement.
{"formula": "Fe2Rh3Pt4", "space_group": "C2/m", "property": "altermagnetism and spin splitting", "method": {"name": "r²SCAN", "program": "dft", "known_error": "Its classing of a given order agreed with a second analysis for all 137 antiferromagnets in our tests, so it is as sure as the calculated order and structure."}, "notes": ["The values leave out spin–orbit coupling.", "The remaining notes are on the crystal's structure and ground state.", "r²SCAN puts the magnetic metals Cr, Fe and Co too low in energy beside many of their compounds, so one that has been made can seem unstable, most of all where that element is among its competing phases.", "The magnetic orders were compared without spin–orbit coupling, which is strong on Rh, and can change which is lowest.", "r²SCAN can give a metal moments that are too large, or that the real one lacks, and can choose the wrong order."], "structure": {"cell": {"a": 8.606, "b": 3.86, "c": 8.144, "beta": 108.69}, "sites": [["Fe", "4i", 0.3328, 0, 0.7754], ["Rh", "2a", 0, 0, 0], ["Rh", "4i", 0.3324, 0, 0.4494], ["Pt", "4i", 0.0003, 0, 0.6701], ["Pt", "4i", 0.3336, 0, 0.1092]], "relaxed_in": "r²SCAN", "starting_structure": "a calculated one from the Alexandria database"}, "values": {"is_altermagnet": false, "largest_spin_moment_within_a_sphere_μB": 3.44}, "ground_state": {"method": "r²SCAN", "program": "dft", "energy_above_hull_meV_per_atom": 49, "magnetic_order": "antiferromagnetic"}, "notes_on_the_results": {"notes": ["In the calculated order, spins are parallel out to 3.86 Å, and opposed in all of the Fe–Fe pairs at 4.67 Å and in none at 4.72 Å. The real crystal's pattern can be another.", "It isn't an altermagnet, since a translation takes one spin's atoms to the other's, which makes the two spins' bands the same at every k-point. None of the orders that were searched is one."]}}